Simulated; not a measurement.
{"formula": "La4Zn3Ga", "space_group": "R-3m", "property": "relaxed structure and formation energy", "method": {"name": "r²SCAN", "program": "dft", "known_error": "On alloys and other crystals with few anions or none in our tests, it missed measured formation enthalpies by 0.05 eV per atom and volumes by 1.5% on average. Its competing phases and elements may have used any of our builds. Put on one zero, their energies agreed within 0.13 meV per atom in nine of ten, but about one magnetic run in fifty ended in another state."}, "notes": ["A learned potential took the relaxation's first steps, and DFT finished it. No distortion of lower symmetry was looked for, except any that an order of spins or orbitals brings, so the crystal may be unstable against one.", "The hull is built from a list of measured and predicted phases of these elements, in the same method. Most of those were relaxed by a learned potential and then loosely by DFT, which in a few left the potential's cell as it was.", "The states at the Fermi level are averaged over about 0.1 eV.", "A label such as La1 counts that element's sites, in the structure's order.", "The formation energy is relative to double hcp La, hcp Zn and α-Ga.", "Our list of phases has no other structure of this formula, so none was compared."], "structure": {"cell": {"a": 5.312, "c": 26.088}, "sites": [["La", "6c", 0, 0, 0.1248], ["La", "6c", 0, 0, 0.3747], ["Zn", "3a", 0, 0, 0], ["Zn", "6c", 0, 0, 0.2517], ["Ga", "3b", 0, 0, 0.5]], "relaxed_in": "r²SCAN", "before_relaxation": {"source": "a calculated one from the Alexandria database", "space_group": "R-3m", "cell": {"a": 5.314, "c": 26.105}, "sites": [["La", "6c", 0, 0, 0.125], ["La", "6c", 0, 0, 0.375], ["Zn", "3a", 0, 0, 0], ["Zn", "6c", 0, 0, 0.2508], ["Ga", "3b", 0, 0, 0.5]]}}, "values": {"formation_energy_eV_per_atom": -0.405, "energy_above_hull_meV_per_atom": 18, "cohesive_energy_eV_per_atom": 3.28, "band_gap_eV": 0.0, "states_at_fermi_level_per_eV_per_atom": 1.11, "unenhanced_sommerfeld_coefficient_mJ_per_K2_per_mol_of_atoms": 2.63, "density_g_per_cm3": 6.42, "volume_Å3_per_atom": 26.56, "magnetic_order": "none", "dimensions_of_bonding": 3, "is_polar": false, "nearest_neighbours_Å": {"La–Zn": 3.21, "La–Ga": 3.26}, "neighbours": {"La1": "5 Zn (1 at 3.26, 3 at 3.27 and 1 at 3.31 Å), 3 Ga at 3.26 Å and 6 La (3 at 3.76 and 3 at 3.77 Å)", "La2": "7 Zn (1 at 3.21, 3 at 3.24 and 3 at 3.25 Å), 1 Ga at 3.27 Å and 6 La (3 at 3.75 and 3 at 3.76 Å)", "Zn1": "8 La (6 at 3.25 and 2 at 3.26 Å)", "Zn2": "8 La at 3.21 to 3.31 Å", "Ga": "8 La (6 at 3.26 and 2 at 3.27 Å) [cube]"}, "shortest_distances_of_other_pairs_Å": {"Zn–Zn": 3.73, "Zn–Ga": 3.78}, "lowest_mixture_of_other_formulas": [{"formula": "LaZn", "space_group": "Pm-3m", "share_of_atoms": 0.417, "formation_energy_eV_per_atom": -0.329, "structure_is_from": "the Materials Project"}, {"formula": "La5Ga3", "space_group": "P4/ncc", "share_of_atoms": 0.333, "formation_energy_eV_per_atom": -0.557, "structure_is_from": "the Materials Project"}, {"formula": "LaZn2", "space_group": "Imma", "share_of_atoms": 0.25, "formation_energy_eV_per_atom": -0.4, "structure_is_from": "the Materials Project"}], "energy_above_that_mixture_meV_per_atom": 18}, "notes_on_the_results": {"notes": ["The relaxed crystal is itself among the listed phases, one from Alexandria.", "No lower state came from starting with parallel or opposed spins."]}, "run_times": {"relaxation_and_ground_state": ["The learned potential PET-MAD, first guess at the structure, which DFT may not use (8 atoms): 16 s on 4 vCPUs (Intel Xeon).", "r²SCAN single point, 9 runs (8 atoms): from 7 s (196 k-points, light settings) to 26 s (196 k-points, spin-polarised, light settings) on 4 vCPUs (Intel Xeon), summing to 2.5 min.", "r²SCAN single point, 2 runs (16 atoms, 98 k-points, spin-polarised, light settings): 6 to 7 s each on 16 vCPUs (AMD EPYC).", "r²SCAN relaxation (8 atoms, 196 k-points, 4 steps): 8 s on 16 vCPUs (Intel Xeon).", "r²SCAN single point with band energies (8 atoms, 256 k-points, bands at 150 k-points): 9 s on 16 vCPUs (AMD EPYC).", "Together these used 19 vCPU-minutes."]}}